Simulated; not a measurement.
{"formula": "Ba6PTe2I3", "space_group": "C2/m", "property": "band gap", "method": {"name": "HSE06, without phonons or spin–orbit coupling, but for the values that name the coupling", "program": "dft", "known_error": "In our tests HSE06 closed several narrow gaps, of up to 0.3 eV, and an optical one of 0.75 eV. A zero can also be false where the real crystal has a lower symmetry."}, "notes": ["The calculation keeps the crystal's symmetry, so it could miss a gap that needs orbitals or charges to order, or atoms to pair."], "structure": {"cell": {"a": 8.472, "b": 14.632, "c": 8.497, "beta": 109.34}, "sites": [["Ba", "4i", 0.2357, 0, 0.7744], ["Ba", "8j", 0.2296, 0.156, 0.2208], ["P", "2a", 0, 0, 0], ["Te", "4g", 0, 0.3343, 0], ["I", "2d", 0, 0.5, 0.5], ["I", "4h", 0, 0.1743, 0.5]], "relaxed_in": "r²SCAN+rVV10", "starting_structure": "a calculated one from the Alexandria database"}, "values": {"band_gap_eV": 0.0, "band_gap_with_spin_orbit_eV": 0.0}, "ground_state": {"method": "r²SCAN+rVV10", "program": "dft", "energy_above_hull_meV_per_atom": 0, "band_gap_eV": 0.0, "band_gap_with_spin_orbit_eV": 0.0, "magnetic_order": "none"}, "notes_on_the_results": {"notes": ["When HSE06 is made self-consistent with spin–orbit coupling, there is still no gap."]}, "run_times": {"this_property": ["HSE06 single point with band energies (12 atoms, 36 k-points, bands at 8 k-points): 32 s on 32 vCPUs (Intel Xeon).", "r²SCAN+SOC single point with band energies (12 atoms, 63 k-points, with a search for the band edges over many further k-points): 78 s on 16 vCPUs (Intel Xeon).", "HSE06+SOC single point with band energies (12 atoms, 36 k-points, bands at 5 k-points): 4.9 min on 32 vCPUs (Intel Xeon).", "r²SCAN single point (12 atoms, 3×3×3 k-mesh): 14 s on 4 vCPUs (Intel Xeon).", "r²SCAN single point (12 atoms, 192 k-points): 19 s on 16 vCPUs (Intel Xeon).", "r²SCAN single point with band energies (12 atoms, 96 k-points, bands at 150 k-points): 18 s on 16 vCPUs (AMD EPYC).", "Together these used 3.4 vCPU-hours."]}}